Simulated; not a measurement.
{"material": "amorphous Zn₅₁Sn₂₈Ga₂₁ oxide", "family": "amorphous oxide semiconductors", "design": {"base": "Zn", "second": "Ga", "second_percent": 21, "third": "Sn", "third_percent": 28, "fourth": null, "fourth_percent": 0}, "nominal_atomic_percent": {"Ga": 8.81, "O": 58.07, "Sn": 11.74, "Zn": 21.38}, "method": "One cell of this glass, which learned potentials quenched from the melt and DFT then relaxed. One cell's values scatter about the glass's. Springs kept the hot anions from pairing. So fast a quench leaves more disorder than a real glass has, and the composition may really crystallise or unmix. VASP then calculated the cells in r²SCAN+rVV10 at one k-point, without spin. A cell counts as relaxed if no force is over 0.15 eV/Å. A learned potential proposes how the ions follow a strain or a field, and directions in which it slides are pinned. That can leave one cell's modulus a fifth too high. The moduli are Voigt's averages, an upper bound. Neighbours are counted within 1.32 times the cation's usual distance to its three nearest anions, and their means are over the cations. The mean bond length averages each kind of bond's median. The formation energy is from the elements' crystals and molecules, whose runs had their own cutoff and k-meshes, with no correction. The electrons' responses are plain r²SCAN's. The spectrum is of independent electrons on a finer mesh, with the empty bands raised by HSE06's shift. Tauc's line is fitted where α is 30,000 to 200,000 per cm, and no gap is given where it ends well below the cells' lowest transitions. The index is at 633 nm, from ε∞ in a finite field, with that spectrum's dispersion.", "check_against_measurements": {"summary": "Against measurements on dense films and bulk glasses of oxides and oxynitrides, this method's mean error, and its root-mean-square error in a change, were: density 1% low and 5% (45 cases); Young's modulus 18% low and 21% (29 cases); index 1% high and 3% (34 cases); dielectric constant κ 3% low and 37% (76 cases); Tauc gap 13% low and 23% (31 cases, and 1 with no value). Over amorphous materials of all sorts, they were 1% high and 2% for 50 bond lengths, and 1% high and 13% for 53 coordination numbers. No formation energy or thermal conductivity was compared.", "properties": {"density": {"bar": "met", "least_change_taken_as_resolved": "12%"}, "Young's modulus": {"bar": "missed, with an error in a change of 21% (23% among films), against a bar of 11% and 64% for predicting no change", "least_change_taken_as_resolved": "26%"}, "refractive index": {"bar": "missed, with an error in a change of 4.1% among films, against a bar of 3.5% and 19% for predicting no change", "least_change_taken_as_resolved": "7%"}, "dielectric constant κ": {"bar": "missed, with an error in a change of 37% (45% among films), against a bar of 15% and 90% for predicting no change", "least_change_taken_as_resolved": "57%"}, "mean bond length": {"bar": "missed, with an error in a change of 2.7% among films, against a bar of 2% and 22% for predicting no change", "least_change_taken_as_resolved": "4%"}, "mean coordination number": {"bar": "missed, with an error in a change of 13% (15% among films), against a bar of 10% and 69% for predicting no change", "least_change_taken_as_resolved": "17%"}}}, "atoms_in_the_cell": {"Ga": 10, "O": 58, "Sn": 11, "Zn": 21}, "density_g_per_cm3": 6.128, "youngs_modulus_gpa": 126.09, "mean_coordination": 5.071, "mean_bond_length_angstrom": 2.016, "formation_energy_ev_per_atom": -1.756, "bulk_modulus_gpa": 113.238, "shear_modulus_gpa": 47.964, "failures": [], "structure_from_the_learned_potential": {"cubic_cell_side_angstrom": 10.558, "positions_angstrom": {"Ga": [[1.467, 0.09, 5.015], [1.172, 2.479, 10.158], [9.108, 1.486, 8.317], [10.35, 4.639, 3.943], [0.365, 0.668, 2.258], [5.529, 8.645, 1.342], [4.643, 9.721, 8.953], [3.993, 1.939, 5.84], [9.446, 9.722, 5.317], [2.781, 5.059, 5.632]], "O": [[8.046, 2.438, 9.59], [4.046, 8.087, 7.906], [10.404, 5.747, 2.497], [0.022, 10.014, 3.654], [2.572, 0.958, 6.326], [1.647, 6.148, 6.739], [6.467, 10.306, 1.763], [6.867, 5.89, 10.281], [5.266, 3.561, 9.876], [9.974, 2.941, 7.268], [6.905, 3.4, 4.566], [2.492, 4.622, 1.679], [3.507, 5.672, 9.339], [7.327, 4.025, 7.332], [9.623, 2.839, 3.978], [8.442, 10.483, 9.307], [3.786, 3.349, 4.61], [2.193, 3.697, 7.063], [4.832, 2.653, 7.311], [5.163, 4.917, 2.453], [2.166, 8.989, 5.196], [4.412, 5.273, 6.787], [5.927, 10.073, 7.676], [9.073, 0.546, 1.447], [0.907, 8.463, 8.151], [7.768, 5.023, 2.149], [7.811, 1.396, 6.771], [6.802, 7.579, 2.186], [5.89, 8.708, 10.004], [7.955, 10.371, 4.376], [4.187, 7.341, 0.894], [1.411, 7.191, 10.453], [5.326, 8.805, 5.133], [4.012, 9.447, 2.32], [6.691, 6.286, 5.328], [1.827, 1.194, 3.527], [9.945, 7.891, 5.083], [5.602, 0.846, 9.869], [9.366, 8.255, 1.94], [0.014, 0.291, 6.229], [1.546, 4.312, 4.313], [6.545, 7.082, 7.911], [6.831, 2.559, 1.612], [9.636, 5.744, 10.493], [3.079, 9.825, 9.893], [3.802, 6.465, 4.604], [0.958, 4.228, 9.643], [4.117, 2.147, 2.13], [0.971, 9.987, 0.884], [8.105, 9.036, 6.629], [0.387, 1.222, 8.995], [0.921, 2.339, 1.438], [2.898, 2.309, 9.545], [9.433, 6.157, 7.753], [8.646, 8.072, 9.966], [2.054, 7.584, 2.626], [9.276, 5.004, 5.345], [5.247, 0.992, 4.799]], "Sn": [[5.103, 7.211, 6.337], [2.395, 3.014, 2.942], [7.428, 8.846, 8.534], [7.379, 0.997, 0.329], [0.886, 5.422, 0.745], [8.371, 6.715, 1.099], [3.648, 3.916, 8.469], [2.514, 8.616, 0.957], [8.534, 3.148, 5.84], [6.242, 4.367, 0.839], [6.56, 10.323, 5.787]], "Zn": [[3.536, 6.115, 2.502], [8.166, 3.138, 2.859], [3.519, 8.417, 4.038], [5.364, 3.141, 3.437], [1.127, 1.978, 7.079], [9.714, 9.504, 0.31], [0.358, 4.792, 7.642], [6.487, 6.083, 3.459], [0.254, 7.922, 3.28], [10.262, 7.248, 9.122], [1.38, 10.116, 8.924], [8.597, 6.74, 5.991], [5.083, 6.806, 9.556], [4.899, 0.482, 2.921], [4.292, 1.903, 0.212], [6.445, 2.448, 8.375], [1.011, 7.897, 6.24], [2.429, 7.053, 8.428], [5.972, 4.439, 6.005], [8.133, 9.599, 2.658], [7.79, 5.488, 8.52]]}}, "structure_relaxed_by_dft": {"cubic_cell_side_angstrom": 10.526, "positions_angstrom": {"Ga": [[1.461, 0.075, 5.031], [1.17, 2.455, 10.127], [9.091, 1.472, 8.289], [10.305, 4.638, 3.91], [0.349, 0.692, 2.294], [5.516, 8.613, 1.34], [4.633, 9.713, 8.929], [3.947, 1.944, 5.847], [9.406, 9.686, 5.321], [2.79, 5.024, 5.599]], "O": [[8.047, 2.441, 9.579], [4.027, 8.079, 7.873], [10.36, 5.743, 2.452], [0.021, 9.998, 3.691], [2.579, 0.891, 6.382], [1.64, 6.09, 6.719], [6.443, 10.28, 1.757], [6.843, 5.889, 10.265], [5.25, 3.56, 9.841], [9.953, 2.948, 7.251], [6.896, 3.384, 4.559], [2.488, 4.612, 1.641], [3.476, 5.66, 9.325], [7.324, 4.008, 7.321], [9.609, 2.812, 3.959], [8.419, 10.447, 9.293], [3.772, 3.353, 4.601], [2.238, 3.639, 6.996], [4.845, 2.663, 7.28], [5.132, 4.895, 2.45], [2.162, 8.936, 5.188], [4.399, 5.261, 6.789], [5.924, 10.056, 7.654], [9.05, 0.563, 1.464], [0.908, 8.425, 8.073], [7.748, 4.997, 2.156], [7.798, 1.385, 6.753], [6.786, 7.552, 2.197], [5.881, 8.694, 9.975], [7.925, 10.361, 4.365], [4.163, 7.324, 0.868], [1.378, 7.192, 10.414], [5.317, 8.782, 5.11], [3.987, 9.426, 2.304], [6.665, 6.253, 5.323], [1.823, 1.219, 3.569], [9.89, 7.848, 5.042], [5.596, 0.856, 9.829], [9.346, 8.245, 1.939], [0.009, 0.282, 6.271], [1.541, 4.328, 4.271], [6.519, 7.053, 7.895], [6.789, 2.55, 1.608], [9.582, 5.677, 10.438], [3.044, 9.814, 9.836], [3.805, 6.443, 4.588], [0.978, 4.207, 9.57], [4.089, 2.141, 2.123], [0.974, 9.978, 0.942], [8.078, 8.986, 6.612], [0.387, 1.199, 8.97], [0.911, 2.358, 1.448], [2.895, 2.286, 9.501], [9.393, 6.161, 7.728], [8.636, 8.046, 9.954], [2.047, 7.556, 2.604], [9.268, 4.989, 5.345], [5.209, 1.005, 4.784]], "Sn": [[5.087, 7.186, 6.32], [2.386, 3.021, 2.925], [7.414, 8.806, 8.52], [7.366, 0.997, 0.337], [0.886, 5.402, 0.702], [8.374, 6.683, 1.117], [3.638, 3.91, 8.449], [2.494, 8.615, 0.941], [8.514, 3.137, 5.824], [6.215, 4.363, 0.842], [6.528, 10.309, 5.771]], "Zn": [[3.516, 6.106, 2.473], [8.143, 3.11, 2.842], [3.514, 8.388, 4.014], [5.356, 3.111, 3.436], [1.125, 1.986, 7.051], [9.714, 9.501, 0.301], [0.33, 4.785, 7.603], [6.449, 6.058, 3.463], [0.261, 7.911, 3.263], [10.234, 7.242, 9.082], [1.432, 10.108, 8.71], [8.54, 6.724, 5.982], [5.065, 6.783, 9.52], [4.873, 0.481, 2.915], [4.278, 1.892, 0.215], [6.433, 2.433, 8.369], [0.985, 7.812, 6.181], [2.417, 7.039, 8.393], [5.939, 4.392, 6.014], [8.094, 9.56, 2.66], [7.779, 5.454, 8.525]]}}, "run_times": ["melt and quench on the learned potential PET-MAD-S 1.6 (with VASP's single points, to correct its pressure), 6 runs (98 to 100 atoms): 2,936 to 4,386 s each on 16 vCPUs (AMD EPYC, Intel Xeon).", "r²SCAN+rVV10 relaxation in VASP, 6 runs (98 to 100 atoms): 692 to 3,075 s each on 16 vCPUs (AMD EPYC, Intel Xeon).", "r²SCAN response to a field in VASP, 4 runs (98 to 100 atoms): 1,500 to 3,893 s each on 16 vCPUs (AMD EPYC, Intel Xeon).", "r²SCAN+rVV10 force constants in VASP, 4 runs (98 to 100 atoms): 1,283 to 2,214 s each on 16 vCPUs (AMD EPYC, Intel Xeon).", "r²SCAN+rVV10 elastic constants in VASP, 6 runs (98 to 100 atoms): 2,312 to 3,249 s each on 16 vCPUs (AMD EPYC, Intel Xeon).", "HSE06 levels in VASP, 4 runs (98 to 100 atoms): 244 to 459 s each on 16 vCPUs (AMD EPYC).", "r²SCAN optical spectrum in VASP, 4 runs (98 to 100 atoms): 1,554 to 2,503 s each on 16 vCPUs (AMD EPYC)."]}